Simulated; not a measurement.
{"fragment": "SiH3CH3", "formula": "SiCH6", "covered_by": "CH3*, 8 in the cell, or 6.8 a nm²", "face": "CoSi(100)", "about": "Part of a network of reactions for the thermal atomic layer deposition of CoSi on itself. The slab was cut from the crystal at rev-vdW-DF2's lattice (a = 4.419 Å), and is 7.5 Å thick, with its lowest 50% of atoms held and Co and Si outermost. In rev-vdW-DF2 it had the lowest surface energy, by only 1 to 3%, of 29 endings of 6 low-index faces that aren't polar, each in its smallest cell, at chemical potentials midway between those of the film's equilibria with its two neighbouring solids. In rev-vdW-DF2's tests of this slab with Cl, CO and an adatom, a finer k-mesh than the energies' moved an energy of adsorption by up to 0.008 eV (0.5%), a wider cell (where the site was the same) by 0.005 eV (0.3%), and more held layers by 0.01 eV (0.7%), where the percentages are of those energies' mean size. The clean slab has no moment in rev-vdW-DF2, but r²SCAN+rVV10 has a magnetic state that is 20 meV an atom lower, which isn't used.", "method": "Plane-wave PAW DFT in our DFT code. rev-vdW-DF2 made the structures and vibrations, from starts that learned potentials proposed, and r²SCAN+rVV10, optB88-vdW and RPBE are single points on those structures. optB88-vdW is close kin to rev-vdW-DF2, so their agreement shows little. RPBE has no dispersion, so it binds large fragments too weakly, to the slab and to each other. A star marks what is adsorbed. Energies are electronic, with no zero-point energy unless they say so. PET-MAD ran with D3 dispersion. The slab is Co48Si48, with its lowest 48 atoms held, in a cell of 1.17 nm² by 27.5 Å, with a dipole correction. Its k-mesh is 2×2 shifted for structures and 3×3 for energies, which are extrapolated from a Gaussian smearing of 0.2 eV. Each energy had a search for lower electronic states. rev-vdW-DF2's also tested for a magnet, and the other methods have spin only where it found one. In a bond or a structure the slab's atoms are marked (s) and the layer's (l), and z is from the slab's highest atom under the layer alone. Atoms count as bonded within 1.22 times the sum of their covalent radii plus 0.1 Å, and hollows of different stacking aren't told apart. Wavenumbers are with the slab held still, so by the reduced mass the stretch of a bond to one of its atoms is too low, by up to about half where that atom is much the lighter. The layer is held still too, so the stretch of a heavy atom's bond to one of its light atoms can be several times too low. The layer's copies are spectators, and whatever the equation names is added to them. Every structure has that same count, which stay whole on the slab but are arranged anew, and its energy is taken against the layer alone, as its own search arranged it, which needn't be the lowest way. What is added can squeeze the spectators into the rest of a small cell, which can cost more than on a wide face at this coverage. Only a metal atom that is added, bare or in a complex, may bond to spectators, and not if one of its ligands is their like. Any other bond to one counts as another species, and so as another step. Whether such a layer would form, or last at a process's temperature, isn't tested here.", "the_layer_alone_in_rev-vdW-DF2": {"copies_by_their_bonds": {"C to 1 Co and 1 Si; H to 1 Co": 4, "C to 1 Co": 2, "C to 1 Si": 2}}, "known_errors": ["Against 9 binding energies of H, O and small molecules on Ru, Rh and Ir, derived from measurements, the mean absolute error was 0.33 eV (29% of the mean size) in rev-vdW-DF2, 0.49 (43%) in r²SCAN+rVV10, 0.33 (29%) in optB88-vdW and 0.29 (25%) in RPBE. In rev-vdW-DF2, all of them were too strong. RPBE's error is mostly that of NH₃ and two alkanes, which it binds too weakly or not at all. In rev-vdW-DF2, 7 differences between them of over 0.2 eV (0.61 on average) were 25% off, and 100% had the right sign. So rev-vdW-DF2 missed our pass mark (0.2 eV and 25%, with differences under 50% off and 85% right in sign). Trends between faces are barely tested. No measured case had a halogen, a precursor or a large ligand, or was on Mo or a compound.", "That check is of clean faces. Among spectators only two values were checked, water's binding among O on Ru and CO's barrier to burning among O on Rh (with 0.44 of a layer, against the measured 0.5), and the mean absolute error was 0.18 eV (20% of the mean size) in rev-vdW-DF2, 0.33 (37%) in r²SCAN+rVV10, 0.18 (21%) in optB88-vdW and 0.27 (30%) in RPBE. These are too few for a pass.", "A lower arrangement may exist. A fragment that is no step's reactant has seldom had such a start.", "Of 161 random states and tops on covered faces, a search twice as long from another seed found one lower by over 0.1 eV for 29 (18%), by 1.12 eV at most, and only a higher one for 25. It found one for 1 of the 2 that had none.", "In 14 random cases with no spin in the narrower cells, VASP's r²SCAN+rVV10 gave the saddles' heights over their two ends within 0.008 eV of this program's on average (1.0% of their mean size), and 0.04 eV at worst."], "search": "The learned potential PET-MAD relaxed 56 starts, and then 32 changes to the lowest. The starts brought the free molecule down onto the layer or into a hole in it, or took its poses from the clean face, so a lower form may lie behind a barrier. Some were set aside, as it broke up (1 start). Another learned potential relaxed the lowest again. DFT relaxed 6 of the proposed structures.", "reaction": "SiH3CH3(g) → SiH3CH3*", "its_energy_eV": {"covered": {"rev-vdW-DF2": -0.45, "r²SCAN+rVV10": -0.58, "optB88-vdW": -0.45, "RPBE": 0.67, "range": "1.25 eV, 233% of their mean size (0.13 eV without RPBE)", "signs": "differ, but only by RPBE's"}, "clean": {"rev-vdW-DF2": -1.22, "r²SCAN+rVV10": -1.47, "optB88-vdW": -1.11, "RPBE": -0.52}}, "rise_from_the_clean_face_eV": {"rev-vdW-DF2": 0.77, "r²SCAN+rVV10": 0.89, "optB88-vdW": 0.66, "RPBE": 1.19, "range": "0.53 eV, 60% of their mean size (0.23 eV without RPBE)", "signs": "agree"}, "in_rev-vdW-DF2": {"bonded": "Si to 1 Co and 1 Si; H to 1 Co; H to 1 Si", "bonded_on_the_clean_face": "Si to 1 Co and 1 Si; H to 1 Si; H to 1 Co", "bonds_to_the_slab_Å": {"Si5–Co(s)": [2.25], "Si5–Si(s)": [2.52], "H7–Co(s)": [1.52], "H8–Si(s)": [1.77]}, "own_bonds_Å": {"C1–H2": 1.1, "C1–H3": 1.1, "C1–H4": 1.1, "C1–Si5": 1.88, "Si5–H6": 1.49, "Si5–H7": 1.81, "Si5–H8": 1.61}, "bader_charge_e": -0.14, "bader_charges_e": {"C1": -0.7, "H2": 0.01, "H3": 0.02, "H4": 0.02, "Si5": 2.15, "H6": -0.65, "H7": -0.31, "H8": -0.7}, "work_function_eV": {"the_layer_alone": 4.32, "with_it": 4.36}, "wavenumbers_cm-1": "86 153 196 238 258 265 465 533 653 690 744 801 859 882 1142 1225 1402 1409 1596 1851 2136 2946 3020 3040", "to_the_nearest_spectators_Å": ["H8–H(l) 2.03", "H8–H(l) 2.08", "H7–H(l) 2.23"], "structure_Å": "C1 0.00 0.00 3.07; H2 -0.86 -0.49 2.59; H3 -0.36 0.84 3.68; H4 0.49 -0.73 3.73; Si5 1.29 0.56 1.82; H6 2.48 0.99 2.62; H7 0.95 2.21 1.16; H8 1.75 -0.93 1.44; Si(s) 1.99 -0.63 -0.28; Co(s) 1.01 1.54 -0.19; H(l) 3.52 -1.55 2.21; H(l) 1.08 -2.87 1.74; H(l) 1.68 4.15 2.01"}, "doubts": ["Some of these results are doubtful; see the notes after them."], "notes_on_the_results": {"doubts": ["On PET-MAD 10 of 40 starts of SiH3CH3* on the clean face broke up, so it may split as it lands. Its state is only the lowest that stayed whole."]}, "run_times": ["a search for a fragment's layers with the learned potential PET-MAD (168 atoms): 8,293 s on 16 vCPUs (AMD EPYC).", "anneals by molecular dynamics, and relaxations with a learned potential, and not DFT (128 atoms): 125 s on one shared H100.", "relaxations with a learned potential, and not DFT, 2 runs (128 to 136 atoms): 2 s each on one shared H100.", "rev-vdW-DF2 relaxation of a slab in our DFT code, 10 runs (128 to 136 atoms): 115 to 430 s each on 16 vCPUs (AMD EPYC, Intel Xeon).", "rev-vdW-DF2 single point on a slab in our DFT code, with a search for lower electronic states, 7 runs (128 to 136 atoms): 27 to 912 s each on 16 vCPUs (AMD EPYC).", "a search for a fragment's poses with the learned potential PET-MAD (104 atoms): 585 s on 16 vCPUs (AMD EPYC).", "a search for a fragment's poses among spectators with the learned potential PET-MAD (136 atoms): 1,448 s on 16 vCPUs (AMD EPYC).", "r²SCAN+rVV10 single point on a slab in our DFT code, with a search for lower electronic states, 4 runs (128 to 136 atoms): 182 to 600 s each on 16 vCPUs (AMD EPYC, Intel Xeon).", "optB88-vdW single point on a slab in our DFT code, with a search for lower electronic states, 4 runs (128 to 136 atoms): 59 to 102 s each on 16 vCPUs (AMD EPYC, Intel Xeon).", "RPBE single point on a slab in our DFT code, with a search for lower electronic states, 4 runs (128 to 136 atoms): 54 to 135 s each on 16 vCPUs (AMD EPYC, Intel Xeon).", "rev-vdW-DF2 force constants of an adsorbate by finite differences in our DFT code, 2 runs (136 atoms): 423 to 822 s each on 16 vCPUs (AMD EPYC, Intel Xeon).", "rev-vdW-DF2 relaxation with a molecule's height held in our DFT code, with the learned potential PET-MAD choosing the steps, 2 runs (136 atoms): 119 to 595 s each on 16 vCPUs (AMD EPYC, Intel Xeon)."]}